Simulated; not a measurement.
{"formula": "LaAuO2", "space_group": "R-3m", "property": "effective masses", "method": {"name": "r²SCAN without spin–orbit coupling or phonons, as the bare bands' conductivity masses, averaged over each edge's carriers at 300 K", "program": "The DFT code and BoltzTraP2 26.3.1", "known_error": "In our tests against HSE06 with spin–orbit coupling, r²SCAN's mean masses were 8% off for the electrons of 12 semiconductors and 13% off for the holes of nine, which were mostly too light."}, "notes": ["A carrier's mass is the harmonic mean over directions.", "The distance to the next band is the least at one k-point, among the states within 0.1 eV of the edge.", "Spin–orbit coupling on its heavy atoms can change the masses markedly.", "Coordinates of k are in the reciprocal axes of the conventional cell.", "The remaining notes are on the crystal's structure and ground state.", "In our tests on compounds of Rh, Ir, Pd, Pt or Au with oxygen or a halogen, the gap in r²SCAN was typically 30 to 50% narrower than HSE06's, which may itself be too wide.", "With spin–orbit coupling a gap in r²SCAN is usually too narrow, so it needn't be nearer the real one than the gap without."], "values": {"electron_mass_mₑ": 0.48, "electron_masses_by_direction_mₑ": {"in the ab plane": 0.38, "along c": 1.0}, "electron_density_of_states_mass_mₑ": 1.2, "effective_density_of_conduction_states_at_300_K_per_cm3": 3.4e+19, "conduction_bottom_at": "zone-boundary point k = (0.5, 0, 0.5)", "distance_to_the_next_conduction_band_eV": 1.8, "hole_mass_mₑ": 1.8, "hole_masses_by_direction_mₑ": {"in the ab plane": 4.7, "along c": 0.78}, "hole_density_of_states_mass_mₑ": 5.6, "effective_density_of_valence_states_at_300_K_per_cm3": 3.3e+20, "valence_top_at": "zone-boundary point k = (0, 0, 1.5)", "distance_to_the_next_valence_band_eV": 0.0}, "structure": {"cell": {"a": 3.882, "c": 17.834}, "sites": [["La", "3a", 0, 0, 0], ["Au", "3b", 0, 0, 0.5], ["O", "6c", 0, 0, 0.3878]], "relaxed_in": "r²SCAN", "starting_structure": "a calculated one from the Alexandria database"}, "ground_state": {"method": "r²SCAN", "program": "dft", "energy_above_hull_meV_per_atom": 62, "magnetic_order": "none"}, "notes_on_the_results": {"notes": ["Two bands meet at the valence top, to within 5 meV."]}, "run_times": {"this_property": ["r²SCAN single point with band energies, 5 runs (4 atoms, 108 k-points): from 7 s (bands at 98 k-points) to 13 s (bands at 320 k-points) on 4 vCPUs (AMD EPYC), summing to 47 s.", "BoltzTraP2, band interpolation and Boltzmann transport (4 atoms, 4 bands, 616 irreducible k-points): 13 s on 4 vCPUs (AMD EPYC).", "Together these used 4.0 vCPU-minutes."]}}